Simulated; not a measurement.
{"formula": "Y5Sb4S", "space_group": "Immm", "property": "plasma frequency and Fermi velocity", "method": {"name": "r²SCAN+rVV10", "program": "The DFT code and BoltzTraP2 26.3.1", "known_error": "In our tests on 28 metals, its plasma frequencies missed the measured ones by 13% in the median and were mostly too high, most of all in the magnets Fe and FeSn, at 1.7 and 2.6 times the measured."}, "notes": ["BoltzTraP2 interpolated the bands from 850 irreducible k-points. The sums over the Fermi surface are at 300 K, without spin–orbit coupling. The plasma frequency is Drude's, unscreened. All electrons are taken to have one mean free path λ, which isn't calculated. Correlations that make electrons heavier are left out."], "structure": {"cell": {"a": 4.275, "b": 6.085, "c": 21.424}, "sites": [["Y", "2a", 0, 0, 0], ["Y", "4i", 0, 0, 0.2018], ["Y", "4i", 0, 0, 0.4072], ["Sb", "4j", 0.5, 0, 0.0993], ["Sb", "4j", 0.5, 0, 0.3047], ["S", "2d", 0.5, 0, 0.5]], "relaxed_in": "r²SCAN+rVV10", "starting_structure": "a calculated one from the Alexandria database"}, "values": {"plasma_frequency_eV": 3.04, "rms_fermi_velocity_1e5_m_per_s": 6.52, "resistivity_times_mean_free_path_1e-16_ohm_m2": 36.2, "lowest_plasma_frequency_eV": 2.58, "highest_plasma_frequency_eV": 3.26, "resistivity_times_mean_free_path_along_best_axis_1e-16_ohm_m2": 31.6, "resistivity_times_mean_free_path_along_worst_axis_1e-16_ohm_m2": 46.8}, "ground_state": {"method": "r²SCAN+rVV10", "program": "dft", "energy_above_hull_meV_per_atom": 27, "magnetic_order": "none"}, "notes_on_the_results": {"notes": ["The plasma frequency is 3.26 eV along a, 3.23 along b and 2.58 along c, with a root mean square of 3.04. On their own k-mesh, these sums have 0.23 states per eV and atom at the Fermi level.", "The resistivity times λ is 31.6 × 10⁻¹⁶ Ω m² along a, 33.6 along b and 46.8 along c, with a harmonic mean of 36.2."]}, "run_times": {"this_property": ["r²SCAN+rVV10 single point with band energies, 7 runs (10 atoms, 160 k-points): from 8 s (bands at 65 k-points) to 29 s (bands at 320 k-points) on 16 vCPUs, summing to 2.2 min.", "BoltzTraP2, band interpolation and Boltzmann transport, 4 runs (10 atoms): from 4 s (5 bands, 65 irreducible k-points) to 7 s (6 bands, 850 irreducible k-points) on 4 vCPUs (Intel Xeon), summing to 19 s.", "Together these used 37 vCPU-minutes."]}}